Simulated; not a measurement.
{"formula": "Sc3Ga5O12", "space_group": "Ia-3d", "property": "point defect", "of": {"defect": "Cl on O's site"}, "method": {"name": "HSE06 supercell at one k-point, with the atoms held where r²SCAN left them after a search in PBEsol, and corrected for its size", "program": "VASP 6.6.1, with our DFT code for the band gap and the permittivities, and pydefect 0.10.1 for the correction"}, "notes": ["Charges from +1 to −1 were calculated, in a supercell of 80 atoms whose images lie 10.3 Å apart. There, at one mean-value k-point, away from Γ, VASP relaxed eleven defect structures with PBEsol, and then, with r²SCAN, the best at each charge that the defect held. A relaxation stops, often at its first step in the second functional, once it is predicted to gain under 4 meV more in the first or 8 meV in the second, and that gain is counted. One that runs out of steps may have up to 50 meV left. The size correction (after Kumagai and Oba) uses a static permittivity of 21.", "Only the nearest neighbours are listed, so longer bonds may be left out.", "The remaining notes are on the crystal's structure and ground state.", "The gap in r²SCAN is typically 20 to 30% too narrow, by our tests."], "caution": "Some of these results are doubtful; see the notes after them.", "values": {"host_band_gap_eV": 5.45, "stable_charges": null, "transition_levels": [{"charges": "+1/-1", "above_valence_band_eV": null, "below_conduction_band_eV": null}]}, "structure": {"cell": {"a": 11.95}, "sites": [["Sc", "24c", 0.125, 0, 0.25], ["Ga", "16a", 0, 0, 0], ["Ga", "24d", 0.375, 0, 0.25], ["O", "96h", 0.0242, 0.0596, 0.6519]], "relaxed_in": "r²SCAN", "starting_structure": "a calculated one from the Alexandria database"}, "ground_state": {"method": "r²SCAN", "program": "our DFT code", "energy_above_hull_meV_per_atom": 51, "magnetic_order": "none"}, "notes_on_the_results": {"notes": ["VASP then ran HSE06 on four of the defect's structures and on the perfect cell, with the atoms held. Those are the states that were stable in r²SCAN or might become so, and the hybrid hasn't tested any other charge. The valence-band top is the perfect cell's highest level, moved by r²SCAN's step from its k-point to the true top, and the gap of 5.4 eV is HSE06's by our DFT code.", "The study in r²SCAN has these doubts. At a charge of −1, but for the move of the conduction-band bottom to HSE06's, electrons are bound hardly more deeply than in the perfect crystal, if at all, and may lie on the host. So that charge isn't counted. Whether a charge more negative than +1 is stable isn't known, since that turns on an energy that this method can't give. The hybrid ran only on its structures, so a level beside a charge of −1 isn't settled here either.", "As the Fermi level rises through the gap, the defect's charge seems to go from +1 to −1. (+1/−1) isn't settled: at a charge of 0, the study in r²SCAN, with self-interaction taken out, traps its electron, and the hybrid binds it less than that study does, and by under 0.6 eV if at all, on a structure from that study. Whatever that state's energy, the charges +1 and −1 cross 4.82 eV above the valence-band top and 0.63 eV below the conduction-band bottom, so the donor level is at least that deep. The charge of −1 may not be stable at all, since the state at a charge of 0 may lie lower.", "Counting from the valence-band top, the study from r²SCAN's energies, in the same gap, has (+1/−1) at 4.67 eV. Not all of that study's levels are settled.", "At a charge of +1, it has 2 Ga at 2.23 to 2.33 Å, 2 Sc at 2.57 to 2.62 Å and 2 O at 2.71 Å, where O had 2 Ga at 1.83 to 1.97 Å, 2 Sc at 2.25 to 2.32 Å and 2 O at 2.58 Å, and lies 0.3 Å off the site. At a charge of −1, it has 2 Ga at 2.36 to 2.52 Å, 2 Sc at 2.60 Å and 5 O at 2.71 to 2.83 Å, where O had 2 Ga at 1.83 to 1.97 Å, 2 Sc at 2.25 to 2.32 Å and 4 O at 2.58 to 2.88 Å, and lies 0.4 Å off the site, and one Ga atom has moved 1.0 Å away from the defect's site.", "These further numbers aren't settled. A state at a charge of 0 isn't counted, since a carrier is bound less than in r²SCAN with its self-interaction taken out. If it is counted, then by HSE06's own states, at +1, 0 and −1, the metastable (+1/0) lies 0.36 eV below the conduction-band bottom.", "HSE06 often makes so wide a gap too narrow, by a few tenths of an eV or, in the widest, by over 2 eV, so levels may lie further from one edge or both than is given, and one just inside the true gap may be missed."], "on_the_method": {"known_error": "Twenty donors' levels were 0.13 eV from measured ones on average, but the eight deeper than 0.1 eV were 0.3 off and the worst 1.2."}}, "run_times": {"this_property": ["Our DFT code, r²SCAN single point (80 atoms, 3×3×3 k-mesh): 19 s on 4 vCPUs (Intel Xeon 6975P-C).", "Our DFT code, HSE06 single point (80 atoms, 2×2×2 k-mesh): 4.2 min on 16 vCPUs (Intel Xeon).", "Our DFT code, r²SCAN single point with band energies (80 atoms, 3×3×3 k-mesh, bands at 4 k-points): 25 s on 4 vCPUs (Intel Xeon 6975P-C).", "Our DFT code, r²SCAN DFPT Γ-point phonons, permittivity and Born charges with their ground state (80 atoms, 3×3×3 k-mesh, further k-points of its own for the field's response): 11 s on one H100 GPU.", "pydefect, finite-size charge corrections, 18 runs: 2 to 4 s each on 4 vCPUs, summing to 40 s.", "Its runs, timed or not, include those on the perfect crystal, and the semilocal search for the defect's structures."]}}